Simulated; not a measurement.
{"formula": "ZrRhB4", "space_group": "Pbam", "property": "orbital make-up of the electronic states", "method": {"name": "r²SCAN, with Löwdin's projections of the states", "program": "our DFT code", "known_error": "In our tests on 61 crystals, our DFT code and VASP agreed within 0.05 eV on a centre and 1 point on a share nine times in ten, but another choice of orbitals often changes a share by 10 to 60% of itself, and typically moves a centre by 0.1 eV, or by 0.3 for an early metal's d and 0.7 for a metal's p."}, "notes": ["Our DFT code projects the states on free atoms' orbitals, made orthogonal by Löwdin's method, and our own script averages over energy, so counts and shares are approximate.", "A shell's centre is the mean energy of the middle 80% of its filled states, over all its element's atoms, and its marks are the means around their 10% and 90% points. Its count includes its share of the bonds, so a formally empty shell has one too.", "Energies are from the Fermi level, and states are counted down to −12 eV, or −17 for Zr 4d and B 2p. A shell may have gaps between its marks, so its centre is a mean and needn't be a level. Weight in a distant band can pull a mark far out, and the centre too.", "Densities of states are of both spins, and are converged to about 5%, except beside narrow peaks and in dips. Those at the Fermi level are averaged over about 0.1 eV, so beside a steep edge they take in its tail.", "The rest of the states lies in shells that aren't named, such as most elements' outer s, or in no orbital, as between the atoms. Most metals' empty p shells aren't projected on, so their neighbours' counts and shares take in part of that weight."], "structure": {"cell": {"a": 5.875, "b": 11.418, "c": 3.413}, "sites": [["Zr", "4g", 0.13, 0.1505, 0], ["Rh", "4g", 0.1423, 0.4061, 0], ["B", "4h", 0.0259, 0.6943, 0.5], ["B", "4h", 0.1163, 0.548, 0.5], ["B", "4h", 0.1298, 0.9682, 0.5], ["B", "4h", 0.2029, 0.8116, 0.5]], "relaxed_in": "r²SCAN", "starting_structure": "a calculated one from the Open Quantum Materials Database"}, "values": {"filled_shells": {"Zr 4d": {"electrons_per_atom": 2.8, "centre_eV": -4.17, "lower_mark_eV": -9.4, "upper_mark_eV": -0.7}, "Rh 4d": {"electrons_per_atom": 8.0, "centre_eV": -4.32, "lower_mark_eV": -7.6, "upper_mark_eV": -1.4}, "B 2p": {"electrons_per_atom": 2.5, "centre_eV": -5.62, "lower_mark_eV": -10.5, "upper_mark_eV": -2.0}}, "states_at_the_fermi_level_per_eV_per_atom": 0.3, "mean_states_per_eV_per_atom_in_ranges_from_the_fermi_level": {"−1.5 to 0 eV": 0.24, "−0.3 to 0 eV": 0.23, "0 to 0.3 eV": 0.34, "0 to 1.5 eV": 0.31}, "shares_at_the_fermi_level_percent": {"Rh 4d": 36, "Zr 4d": 31, "B 2p": 30, "the rest": 3}, "states_at_the_fermi_level_per_eV_per_atom_of_its_element": {"Zr 4d": 0.55, "Rh 4d": 0.63, "B 2p": 0.13}}, "ground_state": {"method": "r²SCAN", "program": "our DFT code", "energy_above_hull_meV_per_atom": 60, "magnetic_order": "none"}, "notes_on_the_results": {"notes": ["Within 1.5 eV of the Fermi level the density of states, per eV and atom and averaged over about 0.1 eV, is highest (0.44) at +1.30 eV. Within 1.5 eV of the Fermi level it is lowest (0.15) at −1.40 eV."]}, "run_times": {"this_property": ["Our DFT code, r²SCAN single point with density of states (24 atoms, 180 k-points, 1,254-point k-mesh for the density of states): 27 s on 16 vCPUs (AMD EPYC)."]}}